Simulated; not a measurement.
{"formula": "Rb3Sc(OH)6", "space_group": "R-3c", "property": "infrared spectrum", "method": {"name": "r²SCAN, from the harmonic vibrations at Γ and the Born charges", "program": "dft", "known_error": "In our tests of r²SCAN on 200 measured infrared and Raman lines of 41 crystals, half of the frequencies were within 1.6% and nine in ten within 7%, soft ones worst, but no intensity was compared with a measurement."}, "notes": ["By symmetry, the optical modes are 7A1g + 15Eg, seen in Raman spectra alone; 8A2u + 16Eu, seen in infrared spectra alone; and 8A1u + 8A2g, seen in neither.", "Only a few kinds of bond are examined in naming a mode's motion, so it may also stretch others.", "The lines are at their harmonic, transverse frequencies, and a negative one is imaginary. Stability away from Γ wasn't calculated. Intensities are areas, averaged over directions and for a mole of the formula as it's written. A relative one has the largest as 100, and is null where symmetry forbids the line. Brackets give the direction of the field that is absorbed. Only the main shares of the kinetic energy are given.", "Harmonic stretches of bonds to H lie several per cent above the real ones.", "The remaining notes are on the crystal's structure and ground state.", "The gap in r²SCAN is typically 20 to 30% too narrow, by our tests."], "caution": "Some of these results are doubtful; see the notes after them.", "values": {"infrared_active_lines": 24, "strongest_line_cm-1": null, "as_calculated_for_the_unstable_structure": {"strongest_line_cm-1": 400, "its_intensity_km_per_mol": 839, "total_intensity_km_per_mol": 5083, "highest_polar_longitudinal_frequency_cm-1": 3808, "lines": [{"frequency_cm-1": -82, "symmetry": "A2u (∥ c)", "relative_intensity": 57, "raman_active": false, "kinetic_energy": "O 53%, Rb 21%, H 19%"}, {"frequency_cm-1": 33, "symmetry": "A2g", "relative_intensity": null, "raman_active": false, "kinetic_energy": "Rb 87%"}, {"frequency_cm-1": 46, "symmetry": "Eu (⊥ c)", "relative_intensity": 17, "raman_active": false, "kinetic_energy": "Rb 82%"}, {"frequency_cm-1": 49, "symmetry": "Eg", "relative_intensity": null, "raman_active": true, "kinetic_energy": "Rb 95%"}, {"frequency_cm-1": 65, "symmetry": "A1g", "relative_intensity": null, "raman_active": true, "kinetic_energy": "Rb 95%"}, {"frequency_cm-1": 69, "symmetry": "Eg", "relative_intensity": null, "raman_active": true, "kinetic_energy": "Rb 94%"}, {"frequency_cm-1": 74, "symmetry": "A1u", "relative_intensity": null, "raman_active": false, "kinetic_energy": "Rb 68%, Sc 18%"}, {"frequency_cm-1": 77, "symmetry": "Eu (⊥ c)", "relative_intensity": 14, "raman_active": false, "kinetic_energy": "Rb 67%, O 18%"}, {"frequency_cm-1": 81, "symmetry": "A2g", "relative_intensity": null, "raman_active": false, "kinetic_energy": "Rb 88%"}, {"frequency_cm-1": 85, "symmetry": "A2u (∥ c)", "relative_intensity": 0, "raman_active": false, "kinetic_energy": "Rb 62%, O 22%"}, {"frequency_cm-1": 90, "symmetry": "Eg", "relative_intensity": null, "raman_active": true, "kinetic_energy": "Rb 85%"}, {"frequency_cm-1": 107, "symmetry": "A1g", "relative_intensity": null, "raman_active": true, "kinetic_energy": "O 94%", "motion": "shifts OH groups"}, {"frequency_cm-1": 110, "symmetry": "Eu (⊥ c)", "relative_intensity": 24, "raman_active": false, "kinetic_energy": "O 56%, Rb 23%, Sc 21%"}, {"frequency_cm-1": 115, "symmetry": "A2u (∥ c)", "relative_intensity": 11, "raman_active": false, "kinetic_energy": "Rb 46%, O 35%, Sc 17%"}, {"frequency_cm-1": 117, "symmetry": "A1u", "relative_intensity": null, "raman_active": false, "kinetic_energy": "O 37%, Rb 31%, Sc 28%"}, {"frequency_cm-1": 119, "symmetry": "Eu (⊥ c)", "relative_intensity": 29, "raman_active": false, "kinetic_energy": "Rb 52%, O 37%"}, {"frequency_cm-1": 123, "symmetry": "A2g", "relative_intensity": null, "raman_active": false, "kinetic_energy": "O 81%, Rb 17%", "motion": "shifts OH groups"}, {"frequency_cm-1": 134, "symmetry": "A1u", "relative_intensity": null, "raman_active": false, "kinetic_energy": "O 96%", "motion": "shifts OH groups"}, {"frequency_cm-1": 135, "symmetry": "Eg", "relative_intensity": null, "raman_active": true, "kinetic_energy": "O 92%", "motion": "shifts OH groups"}, {"frequency_cm-1": 148, "symmetry": "Eg", "relative_intensity": null, "raman_active": true, "kinetic_energy": "O 81%, Rb 17%", "motion": "shifts OH groups"}, {"frequency_cm-1": 171, "symmetry": "A2u (∥ c)", "relative_intensity": 51, "raman_active": false, "kinetic_energy": "O 60%, H 24%", "motion": "shifts OH groups"}, {"frequency_cm-1": 182, "symmetry": "Eu (⊥ c)", "relative_intensity": 0, "raman_active": false, "kinetic_energy": "O 78%", "motion": "shifts OH groups"}, {"frequency_cm-1": 193, "symmetry": "Eu (⊥ c)", "relative_intensity": 3, "raman_active": false, "kinetic_energy": "O 88%", "motion": "shifts OH groups"}, {"frequency_cm-1": 201, "symmetry": "A2g", "relative_intensity": null, "raman_active": false, "kinetic_energy": "O 70%, H 28%", "motion": "shifts OH groups"}, {"frequency_cm-1": 227, "symmetry": "Eg", "relative_intensity": null, "raman_active": true, "kinetic_energy": "O 86%", "motion": "shifts OH groups"}, {"frequency_cm-1": 240, "symmetry": "Eu (⊥ c)", "relative_intensity": 16, "raman_active": false, "kinetic_energy": "O 64%, Sc 27%", "motion": "shifts OH groups"}, {"frequency_cm-1": 264, "symmetry": "Eg", "relative_intensity": null, "raman_active": true, "kinetic_energy": "O 95%", "motion": "shifts OH groups"}, {"frequency_cm-1": 266, "symmetry": "Eu (⊥ c)", "relative_intensity": 22, "raman_active": false, "kinetic_energy": "O 73%, Sc 20%", "motion": "shifts OH groups"}, {"frequency_cm-1": 285, "symmetry": "A1g", "relative_intensity": null, "raman_active": true, "kinetic_energy": "O 92%", "motion": "shifts OH groups"}, {"frequency_cm-1": 286, "symmetry": "A1u", "relative_intensity": null, "raman_active": false, "kinetic_energy": "O 80%", "motion": "shifts OH groups"}, {"frequency_cm-1": 333, "symmetry": "A2u (∥ c)", "relative_intensity": 43, "raman_active": false, "kinetic_energy": "H 57%, O 43%"}, {"frequency_cm-1": 334, "symmetry": "Eg", "relative_intensity": null, "raman_active": true, "kinetic_energy": "O 88%", "motion": "shifts OH groups"}, {"frequency_cm-1": 336, "symmetry": "Eu (⊥ c)", "relative_intensity": 4, "raman_active": false, "kinetic_energy": "H 48%, O 46%"}, {"frequency_cm-1": 341, "symmetry": "A2g", "relative_intensity": null, "raman_active": false, "kinetic_energy": "H 79%, O 16%", "motion": "turns OH groups"}, {"frequency_cm-1": 360, "symmetry": "Eg", "relative_intensity": null, "raman_active": true, "kinetic_energy": "O 88%", "motion": "shifts OH groups"}, {"frequency_cm-1": 383, "symmetry": "A2u (∥ c)", "relative_intensity": 29, "raman_active": false, "kinetic_energy": "O 47%, H 27%, Sc 26%", "motion": "stretches Sc–O"}, {"frequency_cm-1": 386, "symmetry": "Eu (⊥ c)", "relative_intensity": 27, "raman_active": false, "kinetic_energy": "O 49%, Sc 47%", "motion": "stretches Sc–O"}, {"frequency_cm-1": 400, "symmetry": "Eu (⊥ c)", "relative_intensity": 100, "raman_active": false, "kinetic_energy": "H 53%, O 29%, Sc 17%", "motion": "turns OH groups"}, {"frequency_cm-1": 408, "symmetry": "A1u", "relative_intensity": null, "raman_active": false, "kinetic_energy": "O 62%, Sc 36%", "motion": "shifts OH groups"}, {"frequency_cm-1": 414, "symmetry": "Eg", "relative_intensity": null, "raman_active": true, "kinetic_energy": "H 81%, O 17%", "motion": "turns OH groups"}, {"frequency_cm-1": 455, "symmetry": "A1g", "relative_intensity": null, "raman_active": true, "kinetic_energy": "O 94%", "motion": "shifts OH groups"}, {"frequency_cm-1": 456, "symmetry": "A2g", "relative_intensity": null, "raman_active": false, "kinetic_energy": "O 90%", "motion": "shifts OH groups"}, {"frequency_cm-1": 461, "symmetry": "Eu (⊥ c)", "relative_intensity": 42, "raman_active": false, "kinetic_energy": "H 75%, Sc 16%", "motion": "turns OH groups"}, {"frequency_cm-1": 481, "symmetry": "Eg", "relative_intensity": null, "raman_active": true, "kinetic_energy": "H 92%", "motion": "turns OH groups"}, {"frequency_cm-1": 534, "symmetry": "Eu (⊥ c)", "relative_intensity": 64, "raman_active": false, "kinetic_energy": "H 95%", "motion": "turns OH groups"}, {"frequency_cm-1": 576, "symmetry": "A2g", "relative_intensity": null, "raman_active": false, "kinetic_energy": "H 82%, O 18%", "motion": "turns OH groups"}, {"frequency_cm-1": 585, "symmetry": "Eg", "relative_intensity": null, "raman_active": true, "kinetic_energy": "H 90%", "motion": "turns OH groups"}, {"frequency_cm-1": 590, "symmetry": "A2u (∥ c)", "relative_intensity": 0, "raman_active": false, "kinetic_energy": "H 75%", "motion": "turns OH groups"}, {"frequency_cm-1": 693, "symmetry": "A1g", "relative_intensity": null, "raman_active": true, "kinetic_energy": "H 99%", "motion": "turns OH groups"}, {"frequency_cm-1": 713, "symmetry": "A1g", "relative_intensity": null, "raman_active": true, "kinetic_energy": "H 92%", "motion": "turns OH groups"}, {"frequency_cm-1": 718, "symmetry": "A1u", "relative_intensity": null, "raman_active": false, "kinetic_energy": "H 89%", "motion": "turns OH groups"}, {"frequency_cm-1": 723, "symmetry": "A1u", "relative_intensity": null, "raman_active": false, "kinetic_energy": "H 98%", "motion": "turns OH groups"}, {"frequency_cm-1": 737, "symmetry": "Eg", "relative_intensity": null, "raman_active": true, "kinetic_energy": "H 97%", "motion": "turns OH groups"}, {"frequency_cm-1": 742, "symmetry": "Eu (⊥ c)", "relative_intensity": 27, "raman_active": false, "kinetic_energy": "H 95%", "motion": "turns OH groups"}, {"frequency_cm-1": 3799, "symmetry": "Eu (⊥ c)", "relative_intensity": 0, "raman_active": false, "kinetic_energy": "H 94%", "motion": "stretches O–H"}, {"frequency_cm-1": 3799, "symmetry": "Eg", "relative_intensity": null, "raman_active": true, "kinetic_energy": "H 94%", "motion": "stretches O–H"}, {"frequency_cm-1": 3802, "symmetry": "A1g", "relative_intensity": null, "raman_active": true, "kinetic_energy": "H 94%", "motion": "stretches O–H"}, {"frequency_cm-1": 3802, "symmetry": "A1u", "relative_intensity": null, "raman_active": false, "kinetic_energy": "H 94%", "motion": "stretches O–H"}, {"frequency_cm-1": 3803, "symmetry": "Eu (⊥ c)", "relative_intensity": 0, "raman_active": false, "kinetic_energy": "H 94%", "motion": "stretches O–H"}, {"frequency_cm-1": 3804, "symmetry": "Eg", "relative_intensity": null, "raman_active": true, "kinetic_energy": "H 94%", "motion": "stretches O–H"}, {"frequency_cm-1": 3805, "symmetry": "A2u (∥ c)", "relative_intensity": 24, "raman_active": false, "kinetic_energy": "H 94%", "motion": "stretches O–H"}, {"frequency_cm-1": 3805, "symmetry": "A2g", "relative_intensity": null, "raman_active": false, "kinetic_energy": "H 94%", "motion": "stretches O–H"}]}}, "structure": {"cell": {"a": 11.376, "c": 11.408}, "sites": [["Rb", "18e", 0.3792, 0, 0.25], ["Sc", "6b", 0, 0, 0], ["O", "36f", 0.0162, 0.1603, 0.3913], ["H", "36f", 0.0563, 0.158, 0.3177]], "relaxed_in": "r²SCAN", "starting_structure": "a calculated one from the Materials Project"}, "ground_state": {"method": "r²SCAN", "program": "dft", "energy_above_hull_meV_per_atom": 10, "magnetic_order": "none"}, "notes_on_the_results": {"notes": ["No line or strength counts as a value, since the structure is unstable.", "The Born charges, as means over directions and each element's atoms, are 1.22 for Rb, 3.35 for Sc, −1.43 for O and 0.27 for H. A line's dipole needn't follow from the mean Born charges, since their principal values run from −2.03 to −1.00 for O.", "An imaginary frequency means that in r²SCAN the crystal would distort along that vibration. Moving the atoms along the vibration at 82i cm⁻¹ would lower the space group to R3c."]}, "run_times": {"this_property": ["r²SCAN DFPT Γ-point phonons, permittivity and Born charges with their ground state (32 atoms, 3×3×3 k-mesh, further k-points of its own for the field's response): 33 s on 16 vCPUs (AMD EPYC)."]}}